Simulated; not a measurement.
{"formula": "Ag5Au3S4", "space_group": "P1", "property": "orbital make-up of the electronic states", "method": {"name": "r²SCAN, with Löwdin's projections of the states", "program": "our DFT code", "known_error": "In our tests on 61 crystals, our DFT code and VASP agreed within 0.05 eV on a centre and 1 point on a share nine times in ten, but another choice of orbitals often changes a share by 10 to 60% of itself, and typically moves a centre by 0.1 eV, or by 0.3 for an early metal's d and 0.7 for a metal's p."}, "notes": ["Our DFT code projects the states on free atoms' orbitals, made orthogonal by Löwdin's method, and our own script averages over energy, so counts and shares are approximate.", "A shell's centre is the mean energy of the middle 80% of its filled states, over all its element's atoms, and its marks are the means around their 10% and 90% points. Its count includes its share of the bonds, so a formally empty shell has one too.", "Energies are from the valence-band top, and states are counted down to −12 eV, or −17 for S 3p. A shell may have gaps between its marks, so its centre is a mean and needn't be a level. Weight in a distant band can pull a mark far out, and the centre too.", "The shares of the highest filled and the lowest empty state are means over any states that are degenerate with them. Those within 0.3 eV can differ, since a flatter band nearby can outweigh that state.", "These states are calculated without spin–orbit coupling, which would split Au 5d.", "The remaining notes are on the crystal's structure and ground state.", "r²SCAN puts Cu's and Ag's filled d levels too high, so such a compound's gap is typically 0.6 to 1.1 eV too narrow, and can close."], "caution": "Some of these results are doubtful; see the notes after them.", "values": {"filled_shells": {"Ag 4d": {"electrons_per_atom": 9.8, "centre_eV": -3.51, "lower_mark_eV": -4.9, "upper_mark_eV": -2.0}, "Au 5d": {"electrons_per_atom": 9.5, "centre_eV": -3.49, "lower_mark_eV": -5.4, "upper_mark_eV": -1.9}, "S 3p": {"electrons_per_atom": 4.8, "centre_eV": -3.29, "lower_mark_eV": -6.1, "upper_mark_eV": -0.6}}, "shares_within_0.3_eV_of_the_valence_band_top_percent": {"S 3p": 50, "Ag 4d": 23, "Au 5d": 15, "the rest": 12}, "shares_within_0.3_eV_of_the_conduction_band_bottom_percent": {"S 3p": 20, "Ag 4d": 7, "Au 5d": 7, "the rest": 66}, "shares_of_the_highest_filled_state_percent": {"S 3p": 60, "Ag 4d": 22, "Au 5d": 12, "the rest": 6}, "shares_of_the_lowest_empty_state_percent": {"S 3p": 16, "Au 5d": 7, "Ag 4d": 7, "the rest": 70}}, "structure": {"cell": {"a": 4.691, "b": 4.791, "c": 12.997, "alpha": 90.72, "beta": 89.98, "gamma": 111.44}, "sites": [["Ag", "1a", 0, 0, 0], ["Ag", "1a", -0.0412, 0.8709, 0.2258], ["Ag", "1a", 0.4368, 0.0564, 0.7531], ["Ag", "1a", 0.3983, 0.4223, 0.1491], ["Ag", "1a", 0.7202, 0.3256, 0.5057], ["Au", "1a", 0.2222, 0.5608, 0.8968], ["Au", "1a", 0.2748, 0.5185, 0.6311], ["Au", "1a", 0.2321, 0.5764, 0.3703], ["S", "1a", 0.4575, 0.8755, 0.0335], ["S", "1a", 0.5867, 0.782, 0.4997], ["S", "1a", 0.9972, 0.2244, 0.764], ["S", "1a", 0.8635, 0.3335, 0.2466]], "relaxed_in": "r²SCAN", "starting_structure": "a calculated one from the Materials Project"}, "ground_state": {"method": "r²SCAN", "program": "our DFT code", "energy_above_hull_meV_per_atom": 35, "magnetic_order": "none"}, "notes_on_the_results": {"notes": ["The rest of the states lies in shells that aren't named, such as most elements' outer s, or in no orbital, as between the atoms. At the conduction-band bottom it is so large that the named shells are a poor description. Most metals' empty p shells aren't projected on, so their neighbours' counts and shares take in part of that weight.", "The remaining notes are on the crystal's structure and ground state.", "The crystal's relaxation moved far from the starting structure.", "Started from a learned potential's guess instead, DFT relaxes the crystal into another form, with space group C2 and 23.47 Å³ per atom, which is 18 meV per atom lower, and which the energy above the hull doesn't count.", "Learned potentials relaxed some other structures of this formula and put them higher, and DFT didn't calculate them, so one may still be lower."]}, "run_times": {"this_property": ["Our DFT code, r²SCAN single point with density of states (12 atoms, 108 k-points, 845-point k-mesh for the density of states): 1.8 min on 16 vCPUs (AMD EPYC)."]}}